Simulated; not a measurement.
{"formula": "Cu5FeO8", "space_group": "F-43m", "property": "effective masses", "method": {"name": "r²SCAN+U without spin–orbit coupling or phonons, as the bare bands' conductivity masses, averaged over each edge's carriers at 300 K", "program": "The DFT code and BoltzTraP2 26.3.1", "known_error": "Our tests don't cover masses that fail their checks, or that are from a gap under 0.1 eV."}, "notes": ["Carrier masses, by BoltzTraP2 on the DFT code's bands in r²SCAN+U without spin–orbit coupling, whose gap is 0.09 eV. They are averaged over the carriers in all of a band edge's valleys at 300 K, with one relaxation time. Below, k is in the reciprocal axes of the conventional cell. The figures in these notes are only a guide, and aren't given as values.", "These masses can depend strongly on the U, and with the same U two codes differed by a quarter in one of our tests. Real carriers in such a crystal may hop as small polarons, which are left out.", "The remaining notes are on the crystal's structure and ground state.", "r²SCAN+U can choose the wrong magnetic order, or give one to a crystal that really has none."], "caution": "Some of these results are doubtful; see the notes after them.", "values": {"electron_mass_mₑ": null, "hole_mass_mₑ": null}, "structure": {"cell": {"a": 8.253}, "sites": [["Cu", "4a", 0, 0, 0], ["Cu", "16e", 0.626, 0.626, 0.626], ["Fe", "4c", 0.25, 0.25, 0.25], ["O", "16e", 0.3821, 0.3821, 0.3821], ["O", "16e", 0.8648, 0.8648, 0.8648]], "relaxed_in": "r²SCAN+U (U = 2.5 eV on Fe)", "starting_structure": "a calculated one from the Alexandria database"}, "ground_state": {"method": "r²SCAN+U", "program": "dft", "energy_above_hull_meV_per_atom": 11, "magnetic_order": "ferrimagnetic"}, "notes_on_the_results": {"notes": ["Electrons, whose edge lies at a point near k = (0.89, 0, 0): 0.85 mₑ in all directions. Their density-of-states mass, that of one band with both spins which would hold as many carriers as all their valleys do, is 1.49 mₑ. At the edge's own wavevector, the next band of its spin lies 0.44 eV higher. Among the states within 0.1 eV of the edge, that vertical distance falls to about 0.33 eV. The other spin's edge lies about 1.87 eV higher.", "Holes, whose edge lies at Γ: 3.28 mₑ in all directions. Their density-of-states mass, that of one band with both spins which would hold as many carriers as all their valleys do, is 3.91 mₑ. Three bands of one spin meet at the edge, to within 5 meV. The other spin's edge lies about 0.22 eV lower.", "With a gap under 0.1 eV the masses are unsure, since a slight error in the levels could close it, or change a light mass greatly.", "The remaining notes are on the crystal's structure and ground state.", "The Fe ions lie on a symmetry axis and, by a rough count from the net moment, may have their d level partly filled, and no run started from a Jahn–Teller distortion that alternates from ion to ion. So r²SCAN+U could have missed a gap that needs such a distortion, or an order of the orbitals or charges.", "The crystal has moments on Cu, which has no U, and in our tests on such compounds so narrow a gap in r²SCAN+U was typically a seventh of HSE06's."]}, "run_times": {"this_property": ["r²SCAN+U single point with band energies, 6 runs (14 atoms, 9×9×9 k-mesh, spin-polarised): from 13 s (bands at 20 k-points) to 43 s (bands at 320 k-points) on 16 vCPUs (AMD EPYC), summing to 2.5 min.", "BoltzTraP2, band interpolation and Boltzmann transport (14 atoms, 15 bands, 204 irreducible k-points): 14 s on 4 vCPUs (Intel Xeon).", "Together these used 42 vCPU-minutes."]}}